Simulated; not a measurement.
{"formula": "Ca2PtPuO6", "space_group": "C2/m", "property": "magnetic ground state among collinear orders", "method": {"name": "r²SCAN+U (U = 1 eV on Pu)", "program": "dft", "known_error": "Our tests don't give its error for the magnetic order of a compound of Np or Pu, and it can choose the wrong order, or give one to a crystal that really has none."}, "notes": ["The moments are spins alone, and a site's is that within a sphere whose radius is about 0.4 of its atom's shortest bond.", "A label such as O1 counts that element's sites, in the structure's order.", "The values with spin–orbit coupling rest on a further run, with no atom moved and the spins started along c. All the others leave it out. A small change in an actinide's spin doesn't show that the coupling matters little.", "The moments on plutonium are the spins alone, without the orbital moment, which opposes the spin and is usually as large or larger. The real moments on plutonium, and their order, may be quite different, or they may vanish.", "The ground state's two gaps alone don't show whether spin–orbit coupling has inverted the bands.", "With spin–orbit coupling a gap in r²SCAN+U is usually too narrow, unless the bands are inverted, so it needn't be nearer the real one than the gap without."], "caution": "Some of these results are doubtful; see the notes after them.", "values": {"magnetic_order": "ferromagnetic", "kind_of_order_is_decided_in_this_method": false, "net_moment_μB_per_formula_unit": 2.0, "magnetisation_T": 0.17, "site_moments_μB": {"Pt": -0.12, "Pu": 2.16, "O1": -0.13, "O2": -0.08}, "with_spin_orbit": {"sizes_of_spin_moments_μB": {"Pu": 2.0}, "net_spin_moment_μB_per_formula_unit": 1.95}, "without_it_on_the_same_k_points": {"sizes_of_spin_moments_μB": {"Pu": 2.16}, "net_spin_moment_μB_per_formula_unit": 2.0}, "list_of_orders": [{"order": "parallel spins", "energy_meV_per_magnetic_atom": 0}, {"order": "spins opposed in all of the Pu–Pu pairs at 5.08 Å, none at 5.58 Å and none at 6.15 Å", "energy_meV_per_magnetic_atom": 0.2}, {"order": "spins opposed in all of the Pu–Pu pairs at 5.08 Å, all at 5.58 Å and half at 6.15 Å", "energy_meV_per_magnetic_atom": 0.5}, {"order": "spins opposed in none of the Pu–Pu pairs at 5.08 Å, none at 5.58 Å and all at 6.15 Å", "energy_meV_per_magnetic_atom": 1.0}]}, "structure": {"cell": {"a": 10.956, "b": 5.578, "c": 5.083, "beta": 114.62}, "sites": [["Ca", "4i", 0.2392, 0, 0.6947], ["Pt", "2a", 0, 0, 0], ["Pu", "2d", 0, 0.5, 0.5], ["O", "4i", 0.3276, 0, 0.1868], ["O", "8j", 0.0909, 0.2397, 0.3142]], "relaxed_in": "r²SCAN+U (U = 1 eV on Pu)", "starting_structure": "a calculated one from the Alexandria database"}, "ground_state": {"method": "r²SCAN+U", "program": "dft", "energy_above_hull_meV_per_atom": 124}, "notes_on_the_results": {"notes": ["By their coarse meshes of k-points, the list's energies can be several meV off.", "The magnetic order is undecided, since the lowest states are too close to rank with confidence. One of them has opposed spins and no net moment, and the values are for another.", "This is the lowest state found from seven collinear starts. The list's distances and energies, per Pu, are from rougher runs with fewer k-points, on the structure relaxed from parallel spins. With the full k-points, and relaxed only where that promised a gain, the best other state lies 0.2 meV per Pu higher. The gap depends on the order: in r²SCAN+U and on the same k-points, another state, with opposed spins and no net moment, has a gap that is 0.34 eV wider. The list leaves out further states, from +1.6 up.", "The electrons with a U may settle in several states, and this is the lowest that a search found in this cell."]}}